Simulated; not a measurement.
{"formula": "CdBeSe2", "space_group": "Cm", "property": "refractive index and optical absorption", "method": {"name": "r²SCAN by independent particles, moved to HSE06's gap, without excitons, local fields, phonons or spin–orbit coupling", "program": "dft", "known_error": "In our tests on 54 crystals with direct gaps over 1.2 eV, it missed the refractive index measured below the gap by 3% on average, while Abbe numbers were about a quarter too high, and absorption near the edge was often only half the measured."}, "notes": ["The onsets share the error of HSE06's gap. In our tests on 150 semiconductors to which it gave 1 to 4 eV, HSE06 missed the measured gap by 0.3 eV on average, and was up to about 1 eV too narrow in ionic ones.", "The remaining notes are on the crystal's structure and ground state.", "The gap in r²SCAN is typically 20 to 30% too narrow, by our tests."], "caution": "Some of these results are doubtful; see the notes after them.", "structure": {"cell": {"a": 13.064, "b": 3.915, "c": 7.059, "beta": 98.6}, "sites": [["Cd", "2a", 0, 0, 0], ["Cd", "2a", 0.2383, 0, 0.7205], ["Be", "2a", 0.4878, 0, 0.471], ["Be", "2a", 0.7481, 0, 0.2425], ["Se", "2a", 0.2039, 0, 0.0798], ["Se", "2a", 0.4415, 0, 0.7605], ["Se", "2a", 0.6611, 0, 0.4945], ["Se", "2a", 0.9221, 0, 0.3238]], "relaxed_in": "r²SCAN", "starting_structure": "a calculated one from the Alexandria database"}, "values": {"refractive_index_at_long_wavelengths": 2.45, "electronic_permittivity": 5.98, "refractive_index_at_589_nm": 2.6, "refractive_index_at_589_nm_by_polarisation": {"nearly perpendicular to the bc plane": 2.57, "along b": 2.57, "at 3° from c": 2.66}, "birefringence_at_long_wavelengths": 0.091, "birefringence_at_589_nm": 0.099, "abbe_number": null, "onset_of_direct_absorption_at_1_per_μm_eV": 2.63, "onset_above_band_gap_eV": 0.17, "onset_of_direct_absorption_at_10_per_μm_eV": 3.58, "direct_absorption_at_589_nm_per_μm": 0, "efficiency_of_an_ideal_solar_cell_0.5_μm_thick_by_direct_absorption_percent": 10.0}, "ground_state": {"method": "r²SCAN", "program": "dft", "energy_above_hull_meV_per_atom": 55, "magnetic_order": "none"}, "notes_on_the_results": {"notes": ["Every transition is moved up by 0.43 eV, which makes the least direct gap 2.46 eV, as in HSE06. That is also its band gap.", "The transition across r²SCAN's least direct gap, at Γ, is allowed: its Kane energy 2|p|²/m is 3.20 eV, as a mean over polarisations.", "Some polarisation reaches 1 per μm at 2.48 eV, and at 2.93 eV all of them do, a spread of 0.45 eV. The first polarisation lies along b and the last at 35° from c, 90° apart.", "Up to 9 eV, the mean ε₂, smoothed, has a peak of 11 at 6.8 eV.", "The mean index rises by 0.1605 from 656 to 486 nm, for an Abbe number of 10.0, which doesn't count, since the crystal absorbs at or near those wavelengths.", "Sunlight (AM1.5G) offers 6.7 mA/cm² above the band gap of 2.46 eV, of which a film 500 nm thick on a mirror, with no reflection at its front, absorbs 5.1. With only the radiative loss of a perfect absorber with that gap, a film's efficiency would be 10.0%.", "Spin–orbit coupling, which is left out, narrows the band gap by 0.06 eV, and may move the onsets by as much."]}, "run_times": {"this_property": ["HSE06 single point with band energies (8 atoms, 64 k-points, bands at 3 k-points): 32 s on 16 vCPUs (AMD EPYC).", "r²SCAN single point with independent-particle optics, 2 runs (8 atoms, 96 k-points): 21 s (1 k-point for the optics, 14 empty bands) and 9.6 min (34 empty bands) on 4 vCPUs (AMD EPYC).", "Together these used 48 vCPU-minutes."]}}